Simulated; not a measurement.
{"material": "amorphous SiO₂/largely crystalline HfO₂ with an oxide layer of 75% C and 25% Ag", "family": "dipole layers between amorphous silica and largely crystalline hafnia", "design": {"dopant": "C", "codopant": "Ag", "share": 25}, "added_cations_1e14_per_cm2": {"Ag": 1.81, "C": 5.44}, "method": "Learned potentials made this structure. NEP89 quenched the two films, and PET-MAD relaxed them, and then, with every mass set to 25 u, melted the middle of the stack at 5000 K, held it at 3200 K for 4.5 ps, cooled it to 1400 K in 9 ps and then to 100 K, and relaxed it. r²SCAN at 500 eV (PAW, Γ point, dipole correction) then relaxed it for up to 12 steps, towards 0.12 eV/Å. Atoms tagged 0 stayed where the potentials put them, and those tagged 2 moved as one body. The undoped stacks' and crystalline oxides' values were calculated beforehand in the DFT code, with the same PAW files. A threshold shift is the vacuum step of a blank, which is the same stack with a layer of HfO₂, less this stack's. In trials with C alone, no chain of bonds joined the silica to the hafnia in 12 of 16 cells. The shift of such a cell is that of two separate faces with the oxide between them, and not of a bonded gate stack. About half of the carbon was free CO₂.", "check_against_measurements": "This method missed its check: for six elements, differences between mean shifts were 0.32 V off, where 0.25 was allowed and predicting no change gives 0.44. That supports a large change's direction, and not its size. The other quantities are unchecked. No measured shift was compared for Ag. No measured shift was compared for C.", "limits": "There is no silicon channel, gate metal or fixed charge, and the layer was put at the interface by hand. The potentials have no explicit long-range electrostatics. PET-MAD's energies favour large dipoles more than r²SCAN's do, so it probably exaggerates differences between layers. The slab's free faces can set its gap. The melt's height is fixed by an assumed volume for each oxide, which the added thickness mostly repeats.", "note": "This is one small glass. Its step scatters from glass to glass by 0.6 to 1.2 V, depending on the layer, so only the mean of many is a prediction. A state's shares are as the DFT code divides it among the atoms, and another division would give other shares.", "zero_of_the_shifts": "The blank only adds HfO₂ to HfO₂, which should shift nothing, yet its vacuum step lies 0.26 ± 0.05 V from that of the stack with no layer, for an unknown cause. So the zero of these shifts is unsure by about that much, and those from the blank were mostly more negative than the measured ones.", "threshold_shift_of_all_cells_V": {"mean": -0.97, "standard_error": 0.121, "cells": 117, "mean_from_the_stack_with_no_layer": -0.696}, "r2SCAN": {"vacuum_step_hafnia_less_silica_eV": -1.771, "slab_gap_eV": 3.214, "highest_filled_state_shares": {"Si": 0.0, "O": 0.93, "Hf": 0.03, "C": 0.04, "Ag": 0.0}, "lowest_empty_state_shares": {"Si": 0.0, "O": 0.4, "Hf": 0.59, "C": 0.0, "Ag": 0.01}, "threshold_shift_V": 1.15, "largest_force_left_eV_per_angstrom": 0.118, "dopants": {"Ag": {"effective_coordination_number": 2.44, "oxygen_bond_angstrom": 2.214, "share_of_its_oxygens_on_Si": 0.17, "share_of_its_oxygens_on_Hf": 0.83}, "C": {"effective_coordination_number": 2.7, "oxygen_bond_angstrom": 1.257, "share_of_its_oxygens_on_Si": 0.06, "share_of_its_oxygens_on_Hf": 0.65}}, "Si_O_Si_bridges": 47, "oxygens_on_one_Si": 2, "O_O_bonds": 0}, "structure_from_the_learned_potentials": {"cell_angstrom": [10.5, 10.5, 30.0], "elements": "Si O O Si Si O O O O Si O O O Si O Si O Si O O O O Si O Si Si Si Si O O Si O O O Si Si Si Si O O O O Si O O O Si O O O O O O O O Si O O O O O O O O O Si O Si O Si O Si O O O Hf O O Hf O Hf Hf Hf O O Hf Hf O Hf O O O Hf O Hf O O O O O Hf Hf O O Hf O Hf O O O O O O Hf Hf O O Hf O O O O O Hf O Hf O O O Hf O Hf O O O Hf Hf O O Hf O O O O C O O C O O Ag O C O O O Ag C C O O C O O O", "tags": "011110101110101011011100011100110011010010000101001111111101111000100001212211212121211222211211112122212211112111122122121122222212211212112121111111111111111111111", "positions_angstrom": [[6.169, 8.598, 8.527], [0.581, 0.246, 11.646], [9.784, 3.209, 9.693], [9.849, 10.03, 10.927], [8.932, 5.086, 13.359], [3.147, 6.063, 6.767], [2.881, 5.414, 11.12], [7.966, 6.501, 6.024], [5.53, 8.224, 9.968], [8.305, 7.778, 12.167], [10.084, 4.178, 14.088], [3.481, 0.656, 8.187], [6.893, 1.078, 12.614], [1.668, 5.991, 7.458], [6.716, 7.944, 12.464], [1.436, 3.488, 6.158], [2.236, 9.642, 13.253], [1.752, 0.609, 12.702], [7.749, 8.847, 8.718], [2.095, 4.289, 14.097], [5.0, 1.212, 10.202], [1.686, 7.671, 11.487], [9.06, 3.06, 6.504], [9.16, 4.525, 7.148], [2.323, 1.757, 8.375], [10.125, 4.132, 10.96], [4.303, 5.002, 11.793], [1.696, 6.347, 10.528], [2.502, 4.258, 5.145], [5.231, 5.897, 5.367], [8.894, 7.919, 9.368], [8.796, 4.426, 11.877], [0.892, 1.212, 8.896], [1.892, 6.64, 8.937], [5.476, 7.59, 11.457], [0.912, 3.366, 13.509], [6.396, 6.218, 6.511], [2.628, 8.14, 12.76], [6.425, 4.864, 7.448], [9.197, 1.808, 7.537], [9.059, 6.712, 13.157], [5.918, 7.503, 7.367], [6.14, 3.351, 6.872], [2.119, 2.193, 6.822], [5.834, 2.175, 7.941], [2.907, 2.71, 9.575], [3.899, 4.96, 5.795], [4.157, 8.122, 12.22], [10.445, 3.09, 5.564], [4.702, 3.563, 6.122], [2.48, 7.011, 13.951], [2.986, 1.305, 11.901], [0.281, 5.564, 10.592], [0.737, 3.403, 11.892], [5.443, 5.977, 11.206], [3.835, 2.161, 10.831], [4.54, 3.441, 11.512], [9.11, 0.7, 10.047], [7.493, 2.953, 5.989], [4.346, 5.268, 13.4], [8.345, 7.155, 10.679], [10.145, 8.858, 9.813], [1.221, 1.773, 13.76], [9.209, 6.753, 8.355], [0.376, 6.528, 6.537], [5.028, 0.92, 8.606], [8.968, 9.271, 12.091], [9.854, 1.72, 9.02], [5.696, 10.062, 8.106], [9.309, 6.097, 6.907], [1.32, 4.409, 7.518], [3.08, 5.545, 14.372], [7.327, 10.123, 23.037], [7.637, 5.037, 14.382], [2.073, 2.387, 24.803], [5.577, 3.758, 23.327], [9.038, 6.3, 20.252], [1.362, 3.792, 17.072], [3.829, 6.342, 24.43], [3.432, 0.712, 19.816], [2.077, 3.757, 23.33], [5.379, 9.967, 19.333], [9.076, 9.009, 23.33], [7.596, 3.19, 15.599], [5.579, 5.197, 24.853], [7.354, 2.526, 20.7], [0.407, 7.175, 20.766], [7.325, 7.597, 22.846], [0.329, 6.344, 24.43], [0.324, 7.596, 22.845], [9.076, 7.638, 24.803], [5.535, 8.845, 21.146], [2.011, 9.832, 19.358], [5.578, 10.447, 24.853], [2.756, 5.205, 17.729], [8.767, 1.246, 20.194], [9.091, 8.684, 21.239], [9.144, 3.542, 21.231], [2.074, 7.637, 24.805], [0.213, 10.31, 15.64], [2.076, 9.008, 23.331], [7.328, 6.343, 24.429], [3.821, 7.596, 22.847], [4.01, 6.243, 18.871], [0.327, 1.094, 24.428], [0.327, 10.121, 23.039], [0.194, 2.292, 20.749], [5.547, 6.315, 21.044], [1.453, 10.322, 17.509], [9.722, 10.423, 17.645], [0.323, 2.345, 22.843], [3.945, 3.725, 18.943], [7.545, 0.288, 14.695], [8.55, 5.395, 18.483], [7.289, 7.607, 20.672], [9.077, 10.447, 24.853], [3.82, 2.345, 22.844], [5.529, 5.032, 19.548], [0.328, 4.873, 23.04], [2.077, 10.446, 24.854], [2.04, 3.143, 21.143], [5.574, 2.388, 24.799], [2.115, 6.196, 20.912], [3.71, 7.371, 20.746], [2.08, 5.195, 24.855], [3.827, 1.094, 24.428], [9.074, 2.388, 24.799], [3.827, 4.872, 23.04], [5.574, 7.638, 24.801], [9.077, 3.759, 23.327], [6.892, 6.48, 18.882], [7.328, 1.095, 24.426], [3.826, 10.121, 23.04], [5.864, 1.277, 20.173], [7.377, 9.244, 19.409], [5.576, 9.009, 23.329], [3.855, 2.455, 20.565], [7.322, 2.348, 22.843], [5.518, 3.641, 21.169], [9.315, 9.931, 19.525], [9.078, 5.197, 24.853], [0.358, 8.498, 19.276], [7.328, 4.874, 23.037], [2.077, 8.732, 21.226], [5.241, 9.736, 16.668], [9.759, 6.735, 17.34], [5.111, 0.388, 17.407], [7.22, 0.676, 13.651], [4.99, 9.623, 15.492], [0.588, 0.398, 20.354], [6.46, 1.865, 16.748], [9.688, 3.865, 17.585], [0.367, 3.442, 17.802], [3.716, 8.744, 19.225], [1.475, 6.765, 16.906], [3.592, 5.461, 15.934], [5.628, 6.896, 16.288], [0.297, 10.342, 16.835], [0.47, 6.504, 17.623], [5.661, 8.792, 17.469], [7.384, 5.205, 16.579], [7.551, 4.419, 15.569], [7.257, 3.898, 19.184], [0.595, 2.68, 18.796], [0.762, 5.828, 18.734]]}, "structure_after_r2SCAN": {"cell_angstrom": [10.5, 10.5, 30.0], "elements": "Si O O Si Si O O O O Si O O O Si O Si O Si O O O O Si O Si Si Si Si O O Si O O O Si Si Si Si O O O O Si O O O Si O O O O O O O O Si O O O O O O O O O Si O Si O Si O Si O O O Hf O O Hf O Hf Hf Hf O O Hf Hf O Hf O O O Hf O Hf O O O O O Hf Hf O O Hf O Hf O O O O O O Hf Hf O O Hf O O O O O Hf O Hf O O O Hf O Hf O O O Hf Hf O O Hf O O O O C O O C O O Ag O C O O O Ag C C O O C O O O", "tags": "011110101110101011011100011100110011010010000101001111111101111000100001212211212121211222211211112122212211112111122122121122222212211212112121111111111111111111111", "positions_angstrom": [[6.169, 8.598, 8.527], [0.611, 0.231, 11.559], [9.732, 3.244, 9.577], [9.841, 10.029, 10.903], [8.78, 5.073, 13.21], [3.147, 6.063, 6.767], [2.868, 5.406, 11.118], [7.966, 6.501, 6.024], [5.52, 8.206, 9.962], [8.288, 7.8, 12.158], [9.831, 4.075, 13.97], [3.481, 0.656, 8.187], [6.657, 0.78, 12.562], [1.668, 5.991, 7.458], [6.698, 7.986, 12.454], [1.436, 3.488, 6.158], [2.184, 9.641, 13.226], [1.716, 0.604, 12.669], [7.749, 8.847, 8.718], [1.838, 4.314, 13.834], [4.981, 1.206, 10.203], [1.659, 7.669, 11.456], [9.06, 3.06, 6.504], [9.16, 4.525, 7.148], [2.323, 1.757, 8.375], [10.033, 4.139, 10.861], [4.276, 4.99, 11.808], [1.685, 6.336, 10.518], [2.502, 4.258, 5.145], [5.231, 5.897, 5.367], [8.89, 7.92, 9.361], [8.678, 4.475, 11.707], [0.892, 1.212, 8.896], [1.892, 6.64, 8.937], [5.455, 7.604, 11.463], [0.683, 3.29, 13.402], [6.396, 6.218, 6.511], [2.586, 8.15, 12.729], [6.425, 4.864, 7.448], [9.197, 1.808, 7.537], [9.016, 6.692, 13.124], [5.918, 7.503, 7.367], [6.14, 3.351, 6.872], [2.119, 2.193, 6.822], [5.834, 2.175, 7.941], [2.902, 2.708, 9.579], [3.899, 4.96, 5.795], [4.122, 8.125, 12.21], [10.445, 3.09, 5.564], [4.702, 3.563, 6.122], [2.407, 7.016, 13.909], [2.974, 1.336, 11.935], [0.28, 5.544, 10.589], [0.525, 3.267, 11.796], [5.43, 5.981, 11.284], [3.825, 2.16, 10.838], [4.546, 3.44, 11.506], [9.098, 0.716, 10.05], [7.493, 2.953, 5.989], [4.22, 5.201, 13.432], [8.326, 7.172, 10.672], [10.138, 8.862, 9.79], [1.089, 1.733, 13.722], [9.209, 6.753, 8.355], [0.376, 6.528, 6.537], [5.028, 0.92, 8.606], [8.976, 9.277, 12.078], [9.854, 1.72, 9.02], [5.696, 10.062, 8.106], [9.309, 6.097, 6.907], [1.32, 4.409, 7.518], [2.851, 5.489, 14.256], [6.486, 9.779, 22.569], [7.369, 5.065, 14.056], [1.232, 2.043, 24.335], [4.736, 3.415, 22.86], [8.193, 5.972, 19.81], [0.574, 3.429, 16.607], [2.988, 5.998, 23.962], [2.593, 0.391, 19.295], [1.236, 3.413, 22.862], [4.523, 9.674, 18.879], [8.235, 8.665, 22.862], [6.786, 3.099, 14.883], [4.739, 4.853, 24.386], [6.525, 2.186, 20.228], [-0.437, 6.857, 20.299], [6.485, 7.253, 22.378], [-0.512, 6.0, 23.962], [-0.517, 7.252, 22.378], [8.236, 7.294, 24.336], [4.706, 8.523, 20.683], [1.181, 9.49, 18.885], [4.738, 10.103, 24.385], [1.962, 4.827, 17.372], [7.91, 0.915, 19.658], [8.249, 8.376, 20.75], [8.308, 3.189, 20.768], [1.233, 7.293, 24.338], [-0.532, 9.879, 15.134], [1.235, 8.664, 22.864], [6.488, 6.0, 23.962], [2.981, 7.252, 22.379], [3.142, 5.894, 18.545], [-0.514, 0.75, 23.96], [-0.514, 9.778, 22.572], [-0.634, 1.95, 20.277], [4.749, 5.994, 20.602], [0.672, 9.982, 17.025], [8.948, 10.05, 17.132], [-0.518, 2.002, 22.376], [3.143, 3.377, 18.509], [7.198, 0.039, 14.695], [7.763, 5.06, 18.029], [6.453, 7.291, 20.198], [8.236, 10.103, 24.386], [2.98, 2.002, 22.376], [4.718, 4.713, 19.113], [-0.512, 4.529, 22.573], [1.237, 10.102, 24.386], [1.21, 2.782, 20.678], [4.733, 2.045, 24.331], [1.255, 5.876, 20.485], [2.872, 7.04, 20.3], [1.239, 4.852, 24.387], [2.986, 0.751, 23.96], [8.233, 2.045, 24.332], [2.986, 4.528, 22.572], [4.734, 7.294, 24.334], [8.236, 3.416, 22.86], [6.078, 6.151, 18.412], [6.487, 0.751, 23.959], [2.985, 9.778, 22.572], [4.985, 0.931, 19.856], [6.52, 8.904, 18.904], [4.736, 8.666, 22.861], [3.042, 2.1, 20.112], [6.482, 2.004, 22.375], [4.695, 3.326, 20.708], [8.468, 9.6, 19.0], [8.237, 4.853, 24.386], [-0.471, 8.164, 18.793], [6.487, 4.53, 22.57], [1.232, 8.409, 20.753], [4.567, 9.855, 16.203], [8.956, 6.414, 16.854], [4.544, 0.386, 17.097], [6.926, 0.401, 13.625], [4.472, 9.974, 15.01], [-0.266, 0.062, 19.853], [5.634, 1.946, 16.197], [8.872, 3.561, 17.023], [-0.462, 3.128, 17.3], [2.902, 8.412, 18.772], [0.68, 6.349, 16.43], [3.12, 5.24, 15.847], [5.278, 6.854, 15.952], [-0.468, 9.956, 16.329], [-0.341, 6.147, 17.142], [4.704, 8.743, 16.891], [6.623, 4.953, 16.133], [6.927, 4.31, 15.045], [6.446, 3.569, 18.724], [-0.297, 2.406, 18.338], [-0.097, 5.481, 18.282]]}, "run_times": ["melt and quench of 2 cells with the learned potential PET-MAD, 64 runs (165 atoms): 2,186 to 5,695 s each on 4 vCPUs (AMD EPYC, Intel Xeon).", "r²SCAN relaxation, 126 runs (165 atoms): 220 to 1,682 s each on 16 vCPUs (AMD EPYC, Intel Xeon).", "HSE06 single point, 4 runs (165 atoms): 579 to 944 s each on 16 vCPUs (AMD EPYC, Intel Xeon)."]}